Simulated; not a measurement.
{"formula": "RbV2Br8", "space_group": "P-1", "property": "Bader charges", "method": {"name": "r²SCAN+U+rVV10 (U = 1 eV on V), with Bader's analysis of the density", "program": "our DFT code", "known_error": "In our tests on over 100 crystals, our DFT code's and VASP's mean charges of an element differed by 0.01 e in the median, and by about 0.3 e at most, in perchlorates, where our DFT code's match a calculation with all the electrons."}, "notes": ["Sites are numbered by element in the order of the structure's list, and are given only where an element's atoms differ by 0.05 e or more.", "A Bader charge is not an oxidation state: in a salt it's usually smaller, and in an alloy it also counts how the atoms share the space.", "Our own script averages the atoms' charges, and gives any maximum of the density on a bond between two like atoms of a non-metal or metalloid to those atoms.", "Electrons between the atoms, as in an electride, count as an atom's unless the density has a maximum there.", "The remaining notes are on the crystal's structure and ground state.", "r²SCAN+U+rVV10 can choose the wrong magnetic order, or give one to a crystal that really has none.", "With a U, an order of the d orbitals can distort a crystal far more than it really does."], "caution": "The crystal's structure or ground state is in some doubt; see the notes after the results.", "values": {"mean_charges_e": {"Rb": 0.87, "V": 1.63, "Br": -0.52}, "charges_of_unlike_sites_e": {"Br1": -0.54, "Br2": -0.46, "Br3": -0.53, "Br4": -0.51, "Br5": -0.49, "Br6": -0.55, "Br7": -0.58, "Br8": -0.48}, "mean_basin_volumes_Å3": {"Rb": 29.6, "V": 11.3, "Br": 40.5}}, "structure": {"cell": {"a": 7.384, "b": 10.02, "c": 10.87, "alpha": 77.54, "beta": 86.24, "gamma": 82.27}, "sites": [["Rb", "2i", 0.2484, 0.1993, 0.3045], ["V", "2i", 0.2217, 0.6722, 0.4761], ["V", "2i", 0.2955, 0.8002, 0.9883], ["Br", "2i", 0.0634, 0.2251, 0.6038], ["Br", "2i", 0.0713, 0.6559, 0.0356], ["Br", "2i", 0.1601, 0.5777, 0.6897], ["Br", "2i", 0.2479, 0.9697, 0.1061], ["Br", "2i", 0.2829, 0.9091, 0.7777], ["Br", "2i", 0.3412, 0.5157, 0.3496], ["Br", "2i", 0.412, 0.8497, 0.456], ["Br", "2i", 0.4218, 0.332, 0.9818]], "relaxed_in": "r²SCAN+U+rVV10 (U = 1 eV on V)", "starting_structure": "a calculated one from the Alexandria database"}, "ground_state": {"method": "r²SCAN+U+rVV10", "program": "our DFT code", "energy_above_hull_meV_per_atom": 108, "magnetic_order": "ferromagnetic"}, "notes_on_the_results": {"notes": ["The basins leave out 3% of the cell, where the density is under 0.001 electrons per bohr³.", "The remaining notes are on the crystal's structure and ground state.", "The crystal's relaxation began in space group C2/m with 11 atoms in the primitive cell, and didn't keep that symmetry.", "The ground state's Fermi level lies about 0.2 eV below a gap of about 1.1 eV, with 2 holes between them for every 22 atoms.", "The crystal comes out as a metal with its U, which suits insulators: a U favours moments, and an order of charges or orbitals that would open a gap can be missed."]}, "run_times": {"this_property": ["Our DFT code, r²SCAN+U+rVV10 single point with Bader charges (44 atoms, 72 k-points, spin-polarised): 9.8 min on 32 vCPUs (Intel Xeon)."]}}